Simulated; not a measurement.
{"formula": "SrBi2O4", "space_group": "R-3m", "property": "infrared spectrum", "method": {"name": "r²SCAN+rVV10, from the harmonic vibrations at Γ and the Born charges, with the response to a field in r²SCAN", "program": "dft", "known_error": "In our tests of r²SCAN on 200 measured infrared and Raman lines of 41 crystals, half of the frequencies were within 1.6% and nine in ten within 7%, soft ones worst, but no intensity was compared with a measurement."}, "notes": ["By symmetry, the optical modes are 3A1g + 3Eg, seen in Raman spectra alone; and 3A2u + 3Eu, seen in infrared spectra alone.", "Only a few kinds of bond are examined in naming a mode's motion, so it may also stretch others.", "The lines are at their harmonic, transverse frequencies. Stability away from Γ wasn't calculated. Intensities are areas, averaged over directions and for a mole of the formula as it's written. A relative one has the largest as 100, and is null where symmetry forbids the line. Brackets give the direction of the field that is absorbed. Only the main shares of the kinetic energy are given.", "The values leave out spin–orbit coupling.", "The remaining notes are on the crystal's structure and ground state.", "Without spin–orbit coupling, a wide gap in r²SCAN+rVV10 of an oxide of Bi is typically within about 10% of the measured edge of absorption."], "structure": {"cell": {"a": 3.966, "c": 29.43}, "sites": [["Sr", "3a", 0, 0, 0], ["Bi", "6c", 0, 0, 0.2275], ["O", "6c", 0, 0, 0.1041], ["O", "6c", 0, 0, 0.2957]], "relaxed_in": "r²SCAN+rVV10", "starting_structure": "a calculated one from the Alexandria database"}, "values": {"infrared_active_lines": 6, "strongest_line_cm-1": 345, "its_intensity_km_per_mol": 2151, "total_intensity_km_per_mol": 4519, "highest_polar_longitudinal_frequency_cm-1": 696, "lines": [{"frequency_cm-1": 43, "symmetry": "Eg", "relative_intensity": null, "raman_active": true, "kinetic_energy": "Bi 93%"}, {"frequency_cm-1": 74, "symmetry": "A1g", "relative_intensity": null, "raman_active": true, "kinetic_energy": "Bi 83%, O 17%"}, {"frequency_cm-1": 96, "symmetry": "Eu (⊥ c)", "relative_intensity": 0, "raman_active": false, "kinetic_energy": "Sr 72%, Bi 20%"}, {"frequency_cm-1": 131, "symmetry": "A2u (∥ c)", "relative_intensity": 8, "raman_active": false, "kinetic_energy": "Sr 65%, O 31%"}, {"frequency_cm-1": 223, "symmetry": "A1g", "relative_intensity": null, "raman_active": true, "kinetic_energy": "O 89%"}, {"frequency_cm-1": 242, "symmetry": "A2u (∥ c)", "relative_intensity": 3, "raman_active": false, "kinetic_energy": "O 64%, Sr 19%, Bi 17%"}, {"frequency_cm-1": 273, "symmetry": "Eu (⊥ c)", "relative_intensity": 52, "raman_active": false, "kinetic_energy": "O 86%"}, {"frequency_cm-1": 292, "symmetry": "Eg", "relative_intensity": null, "raman_active": true, "kinetic_energy": "O 98%"}, {"frequency_cm-1": 343, "symmetry": "Eg", "relative_intensity": null, "raman_active": true, "kinetic_energy": "O 95%", "motion": "stretches Bi–O"}, {"frequency_cm-1": 345, "symmetry": "Eu (⊥ c)", "relative_intensity": 100, "raman_active": false, "kinetic_energy": "O 95%", "motion": "stretches Bi–O"}, {"frequency_cm-1": 617, "symmetry": "A2u (∥ c)", "relative_intensity": 47, "raman_active": false, "kinetic_energy": "O 94%", "motion": "stretches Bi–O"}, {"frequency_cm-1": 696, "symmetry": "A1g", "relative_intensity": null, "raman_active": true, "kinetic_energy": "O 94%", "motion": "stretches Bi–O"}]}, "ground_state": {"method": "r²SCAN+rVV10", "program": "dft", "energy_above_hull_meV_per_atom": 72, "magnetic_order": "none"}, "notes_on_the_results": {"notes": ["The Born charges, as means over directions and each element's atoms, are 2.51 for Sr, 3.13 for Bi and −2.19 for O. A line's dipole needn't follow from the mean Born charges, since their principal values run from −3.13 to −1.10 for O.", "The remaining notes are on the crystal's structure and ground state.", "The crystal lies 72 meV per atom above another structure of this formula, one from the Materials Project in space group C2/m."]}, "run_times": {"this_property": ["r²SCAN+rVV10 finite-difference Γ-point phonons with their ground state (7 atoms, 121 k-points): 16 s on 16 vCPUs (AMD EPYC).", "r²SCAN DFPT permittivity and Born charges with their ground state (7 atoms, 121 k-points, further k-points of its own for the field's response): 16 s on 4 vCPUs (AMD EPYC).", "Together these used 5.3 vCPU-minutes."]}}